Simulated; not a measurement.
{"series": "recombinative desorption, as the crystal changes (reaction: H* + H* → H₂(g); face: (110); cover of the other sites: none; site: two top atoms that face each other across a trough)", "what_changes": "the crystal", "about": "These values are gathered from the members' own records, and the series may have further members that aren't given here. A pair of members is compared in the methods that have both. The methods disagree on it if two put it in opposite orders, each by more than any stated margin, and it's otherwise too close to tell if one is within that margin. Signs are counted likewise. A percentage is null where the mean size is within the margin. Agreement between methods doesn't show that they're right.", "quantities": [{"quantity": "the barrier from the lowest earlier minimum on the surface to the saddle, in eV", "methods_and_checks": ["Plane-wave PAW DFT on slabs in the DFT code, with no zero-point terms. A learned potential proposed the structures, r²SCAN+rVV10 converged them, and any other method is a single point on those. This sort of step missed our check against measurements. Against 6 measured barriers to the desorption of H₂ from Si, Ge and diamond, and of HCl and HBr from Ge, with zero-point terms added and the lowest of our mechanisms for each, r²SCAN+rVV10 was off by 0.33 eV on average (15% of their mean size), and too high in 4. On the same structures the error was 0.34 eV (15%) in HSE06-D3(BJ), 0.43 eV (19%) in rev-vdW-DF2, 0.49 eV (21%) in RPBE. Of 8 differences over 0.3 eV between those cases, r²SCAN+rVV10 had the right sign in 8, and was off by 0.63 eV (39%) on average. Most of the references rest on desorption peaks with an assumed prefactor, and are uncertain by about 15%. The largest misses, on diamond, are each for one mechanism. RPBE has no dispersion term, so can put a state that dispersion binds, as it does a large adsorbed molecule, far too high. The methods' agreement is therefore also counted without it."], "members": [{"member": "AlSb, at two top atoms that face each other across a trough (Al–H and Sb–H)", "r²SCAN+rVV10": 0.63, "HSE06-D3(BJ)": 0.72, "rev-vdW-DF2": 0.54, "RPBE": 0.56, "ωB97M-V": 0.99}, {"member": "GaAs, at two top atoms that face each other across a trough (Ga–H and As–H)", "r²SCAN+rVV10": 0.66, "HSE06-D3(BJ)": 0.73, "rev-vdW-DF2": 0.54, "RPBE": 0.56, "ωB97M-V": 1.02}, {"member": "GaSb, at two top atoms that face each other across a trough (Ga–H and Sb–H)", "r²SCAN+rVV10": 0.65, "HSE06-D3(BJ)": 0.72, "rev-vdW-DF2": 0.51, "RPBE": 0.54, "ωB97M-V": 1.04}, {"member": "InAs, at two top atoms that face each other across a trough (In–H and As–H)", "r²SCAN+rVV10": 0.61, "HSE06-D3(BJ)": 0.7, "rev-vdW-DF2": 0.5, "RPBE": 0.52, "ωB97M-V": 0.99}, {"member": "InP, at two top atoms that face each other across a trough (In–H and P–H)", "r²SCAN+rVV10": 0.72, "HSE06-D3(BJ)": 0.82, "rev-vdW-DF2": 0.63, "RPBE": 0.66, "ωB97M-V": 1.11}, {"member": "InSb, at two top atoms that face each other across a trough (In–H and Sb–H)", "r²SCAN+rVV10": 0.59, "HSE06-D3(BJ)": 0.68, "rev-vdW-DF2": 0.47, "RPBE": 0.5, "ωB97M-V": 0.98}], "agreement": {"margin": 0.03, "all methods but RPBE": {"on_each_member's_sign": {"agree": 6, "disagree": 0}, "on_each_pair's_order": {"agree": 7, "disagree": 0, "too_close_to_tell": 8}}, "all methods": {"on_each_member's_sign": {"agree": 6, "disagree": 0}, "on_each_pair's_order": {"agree": 7, "disagree": 0, "too_close_to_tell": 8}}, "HSE06-D3(BJ) against r²SCAN+rVV10": {"on_each_member's_sign": {"agree": 6, "disagree": 0}, "on_each_pair's_order": {"agree": 8, "disagree": 0, "too_close_to_tell": 7}, "mean_difference": 0.085, "mean_absolute_difference_as_percent_of_the_mean_size": 13.2, "mean_absolute_difference_in_changes_between_members_as_percent_of_their_mean_size": 25.6}, "rev-vdW-DF2 against r²SCAN+rVV10": {"on_each_member's_sign": {"agree": 6, "disagree": 0}, "on_each_pair's_order": {"agree": 9, "disagree": 0, "too_close_to_tell": 6}, "mean_difference": -0.112, "mean_absolute_difference_as_percent_of_the_mean_size": 17.4, "mean_absolute_difference_in_changes_between_members_as_percent_of_their_mean_size": 42.7}, "ωB97M-V against r²SCAN+rVV10": {"on_each_member's_sign": {"agree": 6, "disagree": 0}, "on_each_pair's_order": {"agree": 8, "disagree": 0, "too_close_to_tell": 7}, "mean_difference": 0.378, "mean_absolute_difference_as_percent_of_the_mean_size": 58.8, "mean_absolute_difference_in_changes_between_members_as_percent_of_their_mean_size": 30.5}, "RPBE against r²SCAN+rVV10": {"on_each_member's_sign": {"agree": 6, "disagree": 0}, "on_each_pair's_order": {"agree": 9, "disagree": 0, "too_close_to_tell": 6}, "mean_difference": -0.0867, "mean_absolute_difference_as_percent_of_the_mean_size": 13.5, "mean_absolute_difference_in_changes_between_members_as_percent_of_their_mean_size": 41.5}}}, {"quantity": "the largest rise on the whole way from the reactants to the products, any desorption included, in eV", "methods_and_checks": ["Plane-wave PAW DFT on slabs in the DFT code, with no zero-point terms. A learned potential proposed the structures, r²SCAN+rVV10 converged them, and any other method is a single point on those. This sort of step missed our check against measurements. Against 6 measured barriers to the desorption of H₂ from Si, Ge and diamond, and of HCl and HBr from Ge, with zero-point terms added and the lowest of our mechanisms for each, r²SCAN+rVV10 was off by 0.33 eV on average (15% of their mean size), and too high in 4. On the same structures the error was 0.34 eV (15%) in HSE06-D3(BJ), 0.43 eV (19%) in rev-vdW-DF2, 0.49 eV (21%) in RPBE. Of 8 differences over 0.3 eV between those cases, r²SCAN+rVV10 had the right sign in 8, and was off by 0.63 eV (39%) on average. Most of the references rest on desorption peaks with an assumed prefactor, and are uncertain by about 15%. The largest misses, on diamond, are each for one mechanism. RPBE has no dispersion term, so can put a state that dispersion binds, as it does a large adsorbed molecule, far too high. The methods' agreement is therefore also counted without it."], "members": [{"member": "AlSb, at two top atoms that face each other across a trough (Al–H and Sb–H)", "r²SCAN+rVV10": 0.63, "HSE06-D3(BJ)": 0.72, "rev-vdW-DF2": 0.54, "RPBE": 0.56, "ωB97M-V": 0.99}, {"member": "GaAs, at two top atoms that face each other across a trough (Ga–H and As–H)", "r²SCAN+rVV10": 0.66, "HSE06-D3(BJ)": 0.73, "rev-vdW-DF2": 0.54, "RPBE": 0.56, "ωB97M-V": 1.02}, {"member": "GaSb, at two top atoms that face each other across a trough (Ga–H and Sb–H)", "r²SCAN+rVV10": 0.65, "HSE06-D3(BJ)": 0.72, "rev-vdW-DF2": 0.51, "RPBE": 0.54, "ωB97M-V": 1.04}, {"member": "InAs, at two top atoms that face each other across a trough (In–H and As–H)", "r²SCAN+rVV10": 0.61, "HSE06-D3(BJ)": 0.7, "rev-vdW-DF2": 0.5, "RPBE": 0.52, "ωB97M-V": 0.99}, {"member": "InP, at two top atoms that face each other across a trough (In–H and P–H)", "r²SCAN+rVV10": 0.72, "HSE06-D3(BJ)": 0.82, "rev-vdW-DF2": 0.63, "RPBE": 0.66, "ωB97M-V": 1.11}, {"member": "InSb, at two top atoms that face each other across a trough (In–H and Sb–H)", "r²SCAN+rVV10": 0.59, "HSE06-D3(BJ)": 0.68, "rev-vdW-DF2": 0.47, "RPBE": 0.5, "ωB97M-V": 0.98}], "agreement": {"margin": 0.03, "all methods but RPBE": {"on_each_member's_sign": {"agree": 6, "disagree": 0}, "on_each_pair's_order": {"agree": 7, "disagree": 0, "too_close_to_tell": 8}}, "all methods": {"on_each_member's_sign": {"agree": 6, "disagree": 0}, "on_each_pair's_order": {"agree": 7, "disagree": 0, "too_close_to_tell": 8}}, "HSE06-D3(BJ) against r²SCAN+rVV10": {"on_each_member's_sign": {"agree": 6, "disagree": 0}, "on_each_pair's_order": {"agree": 8, "disagree": 0, "too_close_to_tell": 7}, "mean_difference": 0.085, "mean_absolute_difference_as_percent_of_the_mean_size": 13.2, "mean_absolute_difference_in_changes_between_members_as_percent_of_their_mean_size": 25.6}, "rev-vdW-DF2 against r²SCAN+rVV10": {"on_each_member's_sign": {"agree": 6, "disagree": 0}, "on_each_pair's_order": {"agree": 9, "disagree": 0, "too_close_to_tell": 6}, "mean_difference": -0.112, "mean_absolute_difference_as_percent_of_the_mean_size": 17.4, "mean_absolute_difference_in_changes_between_members_as_percent_of_their_mean_size": 42.7}, "ωB97M-V against r²SCAN+rVV10": {"on_each_member's_sign": {"agree": 6, "disagree": 0}, "on_each_pair's_order": {"agree": 8, "disagree": 0, "too_close_to_tell": 7}, "mean_difference": 0.378, "mean_absolute_difference_as_percent_of_the_mean_size": 58.8, "mean_absolute_difference_in_changes_between_members_as_percent_of_their_mean_size": 30.5}, "RPBE against r²SCAN+rVV10": {"on_each_member's_sign": {"agree": 6, "disagree": 0}, "on_each_pair's_order": {"agree": 9, "disagree": 0, "too_close_to_tell": 6}, "mean_difference": -0.0867, "mean_absolute_difference_as_percent_of_the_mean_size": 13.5, "mean_absolute_difference_in_changes_between_members_as_percent_of_their_mean_size": 41.5}}}, {"quantity": "the reaction energy, in eV", "methods_and_checks": ["Plane-wave PAW DFT on slabs in the DFT code, with no zero-point terms. A learned potential proposed the structures, r²SCAN+rVV10 converged them, and any other method is a single point on those. This sort of step missed our check against measurements. Against 6 measured barriers to the desorption of H₂ from Si, Ge and diamond, and of HCl and HBr from Ge, with zero-point terms added and the lowest of our mechanisms for each, r²SCAN+rVV10 was off by 0.33 eV on average (15% of their mean size), and too high in 4. On the same structures the error was 0.34 eV (15%) in HSE06-D3(BJ), 0.43 eV (19%) in rev-vdW-DF2, 0.49 eV (21%) in RPBE. Of 8 differences over 0.3 eV between those cases, r²SCAN+rVV10 had the right sign in 8, and was off by 0.63 eV (39%) on average. Most of the references rest on desorption peaks with an assumed prefactor, and are uncertain by about 15%. The largest misses, on diamond, are each for one mechanism. RPBE has no dispersion term, so can put a state that dispersion binds, as it does a large adsorbed molecule, far too high. The methods' agreement is therefore also counted without it."], "members": [{"member": "AlSb, at two top atoms that face each other across a trough (Al–H and Sb–H)", "r²SCAN+rVV10": -0.28, "HSE06-D3(BJ)": -0.24, "rev-vdW-DF2": -0.35, "RPBE": -0.52, "ωB97M-V": -0.23}, {"member": "GaAs, at two top atoms that face each other across a trough (Ga–H and As–H)", "r²SCAN+rVV10": -0.2, "HSE06-D3(BJ)": -0.18, "rev-vdW-DF2": -0.32, "RPBE": -0.5, "ωB97M-V": -0.19}, {"member": "GaSb, at two top atoms that face each other across a trough (Ga–H and Sb–H)", "r²SCAN+rVV10": -0.36, "HSE06-D3(BJ)": -0.33, "rev-vdW-DF2": -0.47, "RPBE": -0.63, "ωB97M-V": -0.32}, {"member": "InAs, at two top atoms that face each other across a trough (In–H and As–H)", "r²SCAN+rVV10": -0.4, "HSE06-D3(BJ)": -0.36, "rev-vdW-DF2": -0.5, "RPBE": -0.66, "ωB97M-V": -0.34}, {"member": "InP, at two top atoms that face each other across a trough (In–H and P–H)", "r²SCAN+rVV10": -0.06, "HSE06-D3(BJ)": -0.02, "rev-vdW-DF2": -0.14, "RPBE": -0.31, "ωB97M-V": -0.01}, {"member": "InSb, at two top atoms that face each other across a trough (In–H and Sb–H)", "r²SCAN+rVV10": -0.64, "HSE06-D3(BJ)": -0.59, "rev-vdW-DF2": -0.71, "RPBE": -0.85, "ωB97M-V": -0.55}], "agreement": {"margin": 0.03, "all methods but RPBE": {"on_each_member's_sign": {"agree": 5, "disagree": 0, "too_close_to_tell": 1}, "on_each_pair's_order": {"agree": 13, "disagree": 0, "too_close_to_tell": 2}}, "all methods": {"on_each_member's_sign": {"agree": 5, "disagree": 0, "too_close_to_tell": 1}, "on_each_pair's_order": {"agree": 13, "disagree": 0, "too_close_to_tell": 2}}, "HSE06-D3(BJ) against r²SCAN+rVV10": {"on_each_member's_sign": {"agree": 5, "disagree": 0, "too_close_to_tell": 1}, "on_each_pair's_order": {"agree": 14, "disagree": 0, "too_close_to_tell": 1}, "mean_difference": 0.0367, "mean_absolute_difference_as_percent_of_the_mean_size": 11.3, "mean_absolute_difference_in_changes_between_members_as_percent_of_their_mean_size": 5.0}, "rev-vdW-DF2 against r²SCAN+rVV10": {"on_each_member's_sign": {"agree": 6, "disagree": 0}, "on_each_pair's_order": {"agree": 13, "disagree": 0, "too_close_to_tell": 2}, "mean_difference": -0.0917, "mean_absolute_difference_as_percent_of_the_mean_size": 28.4, "mean_absolute_difference_in_changes_between_members_as_percent_of_their_mean_size": 10.9}, "ωB97M-V against r²SCAN+rVV10": {"on_each_member's_sign": {"agree": 5, "disagree": 0, "too_close_to_tell": 1}, "on_each_pair's_order": {"agree": 14, "disagree": 0, "too_close_to_tell": 1}, "mean_difference": 0.05, "mean_absolute_difference_as_percent_of_the_mean_size": 15.5, "mean_absolute_difference_in_changes_between_members_as_percent_of_their_mean_size": 12.8}, "RPBE against r²SCAN+rVV10": {"on_each_member's_sign": {"agree": 6, "disagree": 0}, "on_each_pair's_order": {"agree": 13, "disagree": 0, "too_close_to_tell": 2}, "mean_difference": -0.255, "mean_absolute_difference_as_percent_of_the_mean_size": 78.9, "mean_absolute_difference_in_changes_between_members_as_percent_of_their_mean_size": 15.4}}}]}